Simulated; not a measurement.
{"formula": "Ti8CuBi2", "space_group": "C2/m", "property": "orbital make-up of the electronic states", "method": {"name": "r²SCAN, with Löwdin's projections of the states", "program": "our DFT code", "known_error": "In our tests on 61 crystals, our DFT code and VASP agreed within 0.05 eV on a centre and 1 point on a share nine times in ten, but another choice of orbitals often changes a share by 10 to 60% of itself, and typically moves a centre by 0.1 eV, or by 0.3 for an early metal's d and 0.7 for a metal's p."}, "notes": ["Our DFT code projects the states on free atoms' orbitals, made orthogonal by Löwdin's method, and our own script averages over energy, so counts and shares are approximate.", "A shell's centre is the mean energy of the middle 80% of its filled states, over all its element's atoms, and its marks are the means around their 10% and 90% points. Its count includes its share of the bonds, so a formally empty shell has one too.", "Energies are from the Fermi level, and states are counted down to −12 eV, or −17 for Ti 3d, Bi 6s and Bi 6p. A shell may have gaps between its marks, so its centre is a mean and needn't be a level. Weight in a distant band can pull a mark far out, and the centre too.", "Densities of states are of both spins, and are converged to about 5%, except beside narrow peaks and in dips. Those at the Fermi level are averaged over about 0.1 eV, so beside a steep edge they take in its tail.", "The rest of the states lies in shells that aren't named, such as most elements' outer s, or in no orbital, as between the atoms. Most metals' empty p shells aren't projected on, so their neighbours' counts and shares take in part of that weight.", "These states are calculated without spin–orbit coupling, which would split Bi 6p.", "The remaining notes are on the crystal's structure and ground state.", "r²SCAN can give a metal moments that are too large, or that the real one lacks, and can choose the wrong order."], "values": {"filled_shells": {"Ti 3d": {"electrons_per_atom": 3.0, "centre_eV": -1.31, "lower_mark_eV": -3.6, "upper_mark_eV": -0.3}, "Cu 3d": {"electrons_per_atom": 9.7, "centre_eV": -3.41, "lower_mark_eV": -3.9, "upper_mark_eV": -2.5}, "Bi 6s": {"electrons_per_atom": 1.6, "centre_eV": -12.12, "lower_mark_eV": -12.5, "upper_mark_eV": -9.3}, "Bi 6p": {"electrons_per_atom": 3.8, "centre_eV": -4.0, "lower_mark_eV": -5.6, "upper_mark_eV": -1.8}}, "states_at_the_fermi_level_per_eV_per_atom": 0.69, "mean_states_per_eV_per_atom_in_ranges_from_the_fermi_level": {"−1.5 to 0 eV": 1.19, "−0.3 to 0 eV": 0.77, "0 to 0.3 eV": 0.74, "0 to 1.5 eV": 1.05}, "shares_at_the_fermi_level_percent": {"Ti 3d": 86, "Bi 6p": 2, "Cu 3d": 1, "the rest": 11}, "states_at_the_fermi_level_per_eV_per_atom_of_its_element": {"Ti 3d": 0.82, "Cu 3d": 0.052, "Bi 6s": 0.008, "Bi 6p": 0.079}}, "structure": {"cell": {"a": 15.547, "b": 4.642, "c": 5.478, "beta": 90.27}, "sites": [["Ti", "4i", 0.0818, 0, 0.4362], ["Ti", "4i", 0.1612, 0, 0.8621], ["Ti", "4i", 0.27, 0, 0.3436], ["Ti", "4i", 0.4593, 0, 0.2726], ["Cu", "2a", 0, 0, 0], ["Bi", "4i", 0.3491, 0, 0.817]], "relaxed_in": "r²SCAN", "starting_structure": "a calculated one from the Alexandria database"}, "ground_state": {"method": "r²SCAN", "program": "our DFT code", "energy_above_hull_meV_per_atom": 62, "magnetic_order": "antiferromagnetic"}, "notes_on_the_results": {"notes": ["Within 1.5 eV of the Fermi level the density of states, per eV and atom and averaged over about 0.1 eV, is highest (1.69) at −0.85 eV. It stays above half of that from −1.63 to −0.63 eV, which reaches beyond those 1.5 eV. Within 1.5 eV of the Fermi level it is lowest (0.69) at +0.05 eV."]}, "run_times": {"this_property": ["Our DFT code, r²SCAN single point with density of states (22 atoms, 168 k-points, 840-point k-mesh for the density of states, spin-polarised): 4.8 min on 16 vCPUs (Intel Xeon)."]}}